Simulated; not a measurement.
{"formula": "EuAuSb", "space_group": "P6_3/mmc", "property": "sound speeds, the Debye temperature, and rough estimates of the thermal conductivity", "method": {"name": "Christoffel's equation for sound, starting from the crystal as relaxed in r²SCAN", "program": "dft", "run_in": "r²SCAN", "by_quantity": ["Debye temperature, longitudinal speed of sound, transverse speed of sound: r²SCAN, from the elastic constants"], "in_general": "The elastic constants, from strained cells in the ground state's own method, give the speeds and the Debye temperature. Cahill's model gives the conductivity of a glass, and Slack's formula a rough one for the crystal, with no scattering calculated and the anharmonicity guessed from Poisson's ratio. In our test on 51 measured crystals, with r²SCAN's elastic constants, Slack's was typically off by a factor of 2.6, either way. The ground state's own program gives the stresses. Our own scripts fit the elastic constants to them, and apply the published formulas."}, "values": {"longitudinal_sound_speed_of_a_polycrystal_in_km/s": 3.14, "shear_sound_speed_of_a_polycrystal_in_km/s": 1.74, "Debye_mean_of_the_sound_speeds_in_km/s": 1.92, "highest_sound_speed_in_any_direction_in_km/s": 3.66, "lowest_sound_speed_in_any_direction_in_km/s": 1.64, "acoustic_impedance_of_a_polycrystal_in_MRayl": 30.4, "Debye_temperature_from_the_elastic_constants_in_K": 190, "least_lattice_thermal_conductivity_at_300_K_by_Cahill's_model_in_W/(m_K)": 0.4, "lattice_thermal_conductivity_at_300_K_by_Slack's_formula_in_W/(m_K)": null}, "structure": {"cell": {"a": 4.698, "c": 8.45}, "sites": [["Eu", "2a", 0, 0, 0], ["Au", "2c", "1/3", "2/3", 0.25], ["Sb", "2d", "1/3", "2/3", 0.75]], "relaxed_in": "r²SCAN", "starting_structure": "a measured one from the Crystallography Open Database"}, "notes_on_the_results": {"notes": ["Sound, from the elastic constants by the DFT code's r²SCAN: in a polycrystal 3.14 km/s lengthwise and 1.74 in shear, from a bulk modulus of 56.6 GPa, a shear modulus of 29.2 GPa and a density of 9.68 g/cm³. Its acoustic impedance is 30.4 MRayl.", "The three waves' speeds in km/s are 3.66, 1.83 and 1.64 along a; 2.51, 1.64 and 1.64 along c. Over all directions they range from 1.64 to 3.66.", "Debye temperature: 190 K, from a mean speed of 1.92 km/s, which is over the single crystal's directions and weights the slowest waves most.", "Cahill's model gives 0.40 W/(m K) at 300 K for the conductivity that its lattice would have as a glass, which is roughly the least that it could have.", "In r²SCAN it is a metal, whose electrons carry and scatter heat, so Slack's estimate is left out."]}, "run_times": {"this_calculation": ["r²SCAN relaxation in a fixed cell for the elastic constants, 5 runs (6 atoms, 1,800 k-points, spin-polarised): from 27 s (1 step) to 11 min (7 steps) on 16 vCPUs, summing to 22 min."]}}